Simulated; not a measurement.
{"title": "H• breaking the Si–O back bond of (*O)₃SiF, from the Si side, on amorphous SiO₂ with 4.1 OH per nm², at site 1", "sort": "a radical's attack on a back bond", "process": "chemical etching, by neutral molecules or atoms in a vacuum, with no ions, light or solvent", "equation": "(*O)₃SiF + H(g) → (*O)₂SiHF + *O•", "notation": "A star marks an atom that is bound to the rest of the solid, a dot a dangling bond, and (g) one molecule or atom in the gas.", "surface": "amorphous SiO₂ with 4.1 OH per nm². On the reacting Si atom, F took the place of OH. The values are those of this slab's site 1 alone, and a glass's other sites can differ widely, even with the same formula.", "molecules": ["H, hydrogen atom"], "series": [{"series": "A radical breaks one of a surface atom's bonds (the surface: amorphous SiO₂ with 4.1 OH per nm²; the site: 1; the bond: to *O (a back bond); the atom's end groups: F; the atom's bonds to the solid: 3; the atom that the radical attacks: the reacting one)", "what_changes": "the etchant", "here": "H"}, {"series": "A radical breaks one of a surface atom's bonds (the etchant: H; the surface: amorphous SiO₂ with 4.1 OH per nm²; the site: 1; the bond: to *O (a back bond); the atom's end groups: F; the atom's bonds to the solid: 3)", "what_changes": "the atom that the radical attacks", "here": "the reacting one"}, {"series": "A radical breaks one of a surface atom's bonds (the etchant: H; the atom's end groups: F; the atom's bonds to the solid: 3; the atom that the radical attacks: the reacting one; the kind of bond: one to the solid)", "what_changes": "the surface and its site, and where an atom has unlike bonds the one that breaks", "here": "amorphous SiO₂ with 4.1 OH per nm²; site 1; (*O)₃SiF; bond to *O (a back bond)"}, {"series": "A radical breaks one of a surface atom's bonds (the etchant: H; the surface: amorphous SiO₂ with 4.1 OH per nm²; the site: 1; the atom's end groups at first: F; the atom that the radical attacks: the reacting one; the kind of bond: one to the solid; the earlier steps' gas: HF)", "what_changes": "the number of earlier steps on that atom", "here": "0, (*O)₃SiF, bond to *O (a back bond)"}], "method": {"slab": "The slab was cut from a glass that the learned potential PET-MAD-S 1.6 quenched from the melt, and that r²SCAN+rVV10 relaxed to zero stress. Its lower part is held, and the cut bonds there are capped with H or OH. That potential chose which silanols to condense, and annealed the top, and r²SCAN+rVV10 then chose among several forms. For this record DFT relaxed all but the 34 held atoms of the slab's 100 (Si₂₉H₁₁O₅₉F), in a periodic cell of 12.05 by 12.04 Å at 91° (1.45 nm²) that is 25 Å high. The cell's sides and the held atoms' places were set beforehand, with our DFT code, another plane-wave PAW code.", "dft": "Plane-wave PAW DFT in VASP 6.6.1, with a cutoff of 500 eV, the Γ point alone, Gaussian smearing of 0.01 eV and a dipole correction. Each gas is one molecule in a box, at the same cutoff. The PAW datasets are VASP's F_GW_new, H_GW, O_GW_new and Si, whose projectors are applied in real space on slabs. Structures were converged on r²SCAN+rVV10's own forces, to 0.03 eV/Å unless a doubt says otherwise, by our optimiser, in which a learned potential only chooses the next point. Each energy is then a single point from a fresh start, with its total moment held at a whole number. Where a closed shell on a slab had orbitals that polarise easily, or a narrow gap, a start with opposed moments was tried too, and a triplet if that won, if the gap was narrow or, in r²SCAN+rVV10, if one atom had filled and empty levels close together. A molecule with a small gap was tried at other total moments. Other methods began from r²SCAN+rVV10's moments, and on a slab kept an open shell's total. The lowest state is given, and that search can miss a lower one. The values in HSE06-D3(BJ), rev-vdW-DF2 and RPBE are such single points on r²SCAN+rVV10's structures, and not those methods' own minima or saddles. RPBE has no dispersion term, so can put a state that dispersion binds, as it does a large adsorbed molecule, far too high. Short launches in RPBE start each run, seed its spins, and print the charges of r²SCAN+rVV10's orbitals, which they then hold still. Their energies and forces, of which VASP can warn, aren't used. HSE06's exact exchange is on VASP's coarser grid (PRECFOCK = Fast), which by an estimate puts about 1% of such cases off by 0.02 to 0.05 eV, or over 10% of a small value.", "search": "Paths were searched with the potential PET-MAD (PET-MAD-S 1.6, learned from r²SCAN without spin), with D3(BJ) added. From 3 choices of reacting atoms it relaxed 196 poses with the bonds half made, tried to climb from 27 of them to saddles, and drove the bonds from 16 other starts, and found 15 paths, repeats included. 3 of the lowest paths were then tried in DFT. A path, or another reaction altogether, may exist. Beside those counts, a second search from 31 new starts, with another learned potential, offered DFT one further path. Paths that begin after some other reaction were refused. Products with no other broken bond were also sought from every side of the bond. In a further try DFT led the etchant to the bond along 3 open lines, which PET-MAD had helped to choose. On a line, one of the etchant's atoms was held near points 0.2 Å apart while the rest relaxed roughly, and was then let go. Saddles were sought freely from the humps of any line that ended as asked. Of 3 starts, none gave the step's new bonds with no other change, and none took the etchant to another atom or bond.", "zero_point_terms": "They are harmonic, from the vibrations of 7 atoms at and around the reacting bonds, with all the others held. DFT's are from central differences of 0.03 Å, which soften the turning of an X–H, so that a free H₂'s or HF's reads up to about 200i cm⁻¹. "}, "known_errors": ["For five abstractions of H from silanes and germane by H or Br atoms in the gas, whose measured activation energies are 0.03 to 0.22 eV, r²SCAN+rVV10 and HSE06-D3(BJ) gave no barrier, and CCSD(T) on r²SCAN+rVV10's paths was 67% too low, so all missed our mark. The highest step of one atom's removal didn't predict the measured activation energies of eight whole etches of Si and SiO₂, and missed our mark. Three of those, all by halogens or their atoms, had a stage for which no path to a stable product was found, and the other five were off by 0.8 eV on average (about 80%). These checks, and any counts of repeated searches, are from calculations in our DFT code, another code. The quickest 26 of 28 steps that were searched afresh in both codes had the same sort of outcome, though in one a search found only a part of the path. Their r²SCAN+rVV10 barriers and other energies differed by a mean 0.018 eV (under 2%), and by at most 0.05 eV but for two reaction energies (0.13 and 0.28 eV), whose searches probably found different products. The other 2 weren't compared.", "In a random 44 steps with a whole barrier, a harder search from another seed moved that by a mean 0.04 eV (3%), and lowered no highest saddle by over 0.05 eV, but in two it found only a barrier 0.3 or 0.5 eV (5 or 48%) higher. Of eight with a partial or stray path, it lowered one by 1.05 eV (75% of those barriers' mean). Of 11 with no barrier, it gave a saddle in one. ", "Energies are electronic ones, extrapolated to no smearing, with no zero-point, thermal or entropy terms and no spin–orbit coupling. They hold for this slab and coverage, and the slab's size wasn't varied for this case.", "So the lack of a path doesn't show that this step is hard."], "doubts": ["Semilocal DFT spreads an unpaired electron too widely, which usually lowers a radical's barriers, and can remove them.", "This is one patch of 1.5 nm² of one glass, whose sites differ from each other and from other patches'. It has strained small rings, and hollows about 5 Å deep.", "Some of these results are doubtful; see the notes after them."], "reacting_bonds": {"mechanism_searched": "The radical binds to the reacting Si atom, and the bond parts. An attack on the bond's other atom is another step.", "where_the_product's_search_began": "directly", "bonds_to_form": ["Si74–H101"], "bonds_to_break": ["Si74–O78"]}, "outcome": "No path for this step was found, so the barrier is unknown. The search ended thus: “The search hadn't ended after 458 DFT calculations.” The product is the lowest that a separate search with the potential found, relaxed by DFT. That was the first search's, and a lower one was then found.", "values": [{"quantity": "barrier", "definition": "No path was found.", "eV": null}, {"quantity": "adsorption energy", "definition": "The energy of the adsorbed complex less that of the reactants apart. It's negative where the gas binds, before it reacts. Only places near the reacting sites were searched.", "eV": {"r²SCAN+rVV10": -0.12, "HSE06-D3(BJ)": -0.04, "rev-vdW-DF2": -0.1, "RPBE": 0.17}}, {"quantity": "reaction energy", "definition": "The energy of the surface after the step less that of the reactants apart. It's negative where the step releases energy.", "eV": {"r²SCAN+rVV10": 1.16, "HSE06-D3(BJ)": 1.26, "rev-vdW-DF2": 0.95, "RPBE": 0.83}}, {"quantity": "reaction energy to the lowest product found", "definition": "The same equation's energy, to the lowest product found, which DFT had met while it tried other paths or forms, at this or a like site, and relaxed again here. No path to that product is given. This case's series take this value. Its route or site: directly. In it Si74 is bonded to H101, F100, O77 and O63; O78 is bonded to Si71; H101 is bonded to Si74.", "eV": {"r²SCAN+rVV10": 0.79, "HSE06-D3(BJ)": 0.81, "rev-vdW-DF2": 0.59, "RPBE": 0.39}, "agreement": "The slab's 3 methods with dispersion agree on the sign, and span 0.22 eV, or 28% of r²SCAN+rVV10's value. RPBE, without dispersion, has the same sign as r²SCAN+rVV10."}], "states": {"about": "All of these are r²SCAN+rVV10's, unless a key names another method. An atom's number is its place in the cell, and a bonded neighbour is any atom within about 1.3 times the sum of the covalent radii, which at a saddle can be a mere contact. Energies count from the surface before the step, with any arriving gas far away. Stiff vibrations are the harmonic ones above 1300 cm⁻¹, of the atoms around the reacting bonds alone. An atom's moment is that within its Voronoi cell. A slab's gap and edges are those of the whole thin slab at its k-points, surface states and underside included, so they aren't the material's own. The dipole is the whole cell's, and is positive where its positive end is on top. Bader's charges are from VASP's smooth valence density, in basins that critic2 found, and in tests lay up to 0.23 e from those of our DFT code (about 6% of Si's, and 10% of H's). ", "in_order": [{"state": "the surface before the step", "is": "a minimum", "lengths_Å": {"Si74–O78": 1.61}, "bonded_neighbours_Å": {"Si74": "F100 1.58, O77 1.60, O78 1.61, O63 1.63", "O78": "Si74 1.61, Si71 1.63"}, "bader_charges_e": {"Si74": 3.26, "O78": -1.64}, "gap_eV": {"r²SCAN+rVV10": 6.22, "HSE06-D3(BJ)": 7.35}, "band_edges_from_the_vacuum_eV": {"r²SCAN+rVV10": {"highest_filled": -8.31, "lowest_empty": -2.09}, "HSE06-D3(BJ)": {"highest_filled": -9.27, "lowest_empty": -1.92}}, "dipole_e_Å": -0.65, "angles_deg": {"Si74–O78–Si71": 155}}, {"state": "the arriving gas", "is": "an atom of H", "bonded_neighbours_Å": {"H101": "none"}, "bader_charges_e": {"H101": 0.0}, "moments_muB": {"molecule": 1.0, "H101": 1.0}}, {"state": "the adsorbed complex", "is": "a minimum off the path, the lowest that was found with the gas whole, which may lie at another site", "energy_eV": -0.12, "lengths_Å": {"H101–Si52": 3.1, "H101–Si48": 3.16}, "bonded_neighbours_Å": {"Si48": "O50 1.62, O35 1.62, O44 1.63, O63 1.63", "Si52": "O54 1.60, O33 1.62, O61 1.63, O53 1.64", "H101": "none"}, "bader_charges_e": {"Si48": 3.25, "Si52": 3.26, "H101": 0.01}, "moments_muB": {"cell": 1.0, "H101": 0.92}, "gap_eV": {"r²SCAN+rVV10": 4.67, "HSE06-D3(BJ)": 6.4}, "dipole_e_Å": -0.64}, {"state": "the surface after the step", "is": "a minimum", "energy_eV": 1.16, "lengths_Å": {"Si74–H101": 1.45, "Si74–O78": 3.31}, "stiff_vibrations_per_cm": [2382], "bonded_neighbours_Å": {"Si74": "H101 1.45, F100 1.59, O77 1.62, O63 1.62", "O78": "H91 0.97, Si71 1.64", "H101": "Si74 1.45"}, "bader_charges_e": {"Si74": 3.11, "O78": -1.42, "H101": -0.63}, "moments_muB": {"cell": 1.0, "O90": 0.8}, "gap_eV": {"r²SCAN+rVV10": 1.49, "HSE06-D3(BJ)": 2.96}, "band_edges_from_the_vacuum_eV": {"r²SCAN+rVV10": {"highest_filled": -8.1, "lowest_empty": -6.61}, "HSE06-D3(BJ)": {"highest_filled": -9.07, "lowest_empty": -6.11}}, "dipole_e_Å": -0.34, "other_bonds_since_the_reactants": "O78–H91 formed, and O90–H91 parted"}]}, "structures": {"about": "Positions in Å of the reacting groups and the atoms that hold them, with the vacuum along +z. The minima and saddles are r²SCAN+rVV10's. The slab is periodic in its plane, so two bonded atoms may be printed a cell apart.", "the surface before the step": "O63 7.16 2.78 13.54; Si71 10.36 0.69 14.48; Si74 7.42 1.81 14.82; O77 6.27 0.70 14.92; O78 8.83 1.02 14.91; H91 8.17 -1.74 14.39; F100 7.27 2.73 16.10", "the surface after the step": "O63 6.79 3.08 13.28; Si71 10.54 0.23 14.53; Si74 6.85 2.48 14.78; O77 6.25 0.98 14.79; O78 9.10 0.10 15.30; H91 8.88 -0.73 15.74; F100 5.90 3.38 15.67; H101 8.19 2.51 15.36"}, "notes_on_the_results": {"doubts": ["The search met a form of the surface 0.25 eV below the one that it began from, and energies count from the lower. A state that doesn't share that form may be too high by about as much.", "By the surface after the step, O90–H91 parted too. The equation doesn't show that, and the energies include it."]}, "run_times": ["r²SCAN+rVV10 relaxation in VASP, with the learned potential PET-MAD choosing the steps, 2 runs (100 atoms): 433 to 585 s each on 16 vCPUs (AMD EPYC).", "r²SCAN+rVV10 single point in VASP, after a rough start in RPBE, 17 runs (100 to 101 atoms): 195 to 822 s each on 32 vCPUs (AMD EPYC, Intel Xeon).", "search for the step's paths with the learned potential PET-MAD and D3(BJ), 2 runs (101 atoms): 4,375 to 7,458 s each on 16 vCPUs (AMD EPYC).", "starts for a second search with the learned potential PET-MAD and D3(BJ), 2 runs (101 atoms): 503 to 513 s each on 8 vCPUs (AMD EPYC).", "searches for saddles and their ends with a learned potential, and not DFT, 2 runs (101 atoms): 39 to 170 s each on one shared H100.", "single points on a second search's paths with the learned potential PET-MAD and D3(BJ), 2 runs (101 atoms): 41 to 80 s each on 4 vCPUs (AMD EPYC, Intel Xeon).", "r²SCAN+rVV10 relaxation of a molecule in VASP, with the learned potential PET-MAD choosing the steps (1 atoms): 103 s on 8 vCPUs (AMD EPYC).", "r²SCAN+rVV10 single point of a molecule in VASP, after a rough start in RPBE (1 atoms): 146 s on 8 vCPUs (AMD EPYC).", "r²SCAN+rVV10 search for saddles and their ends in VASP, with the learned potential PET-MAD choosing the steps, 2 runs (101 atoms): 47,647 to 86,774 s each on 32 vCPUs (AMD EPYC, Intel Xeon).", "r²SCAN+rVV10 relaxation in VASP, with the learned potential PET-MAD choosing the steps, 13 runs (100 to 101 atoms): 246 to 3,384 s each on 32 vCPUs (AMD EPYC, Intel Xeon).", "search for the lowest product with the learned potential PET-MAD and D3(BJ) (101 atoms): 467 s on 16 vCPUs (AMD EPYC).", "rev-vdW-DF2 single point of a molecule in VASP, after a rough start in RPBE (1 atoms): 72 s on 8 vCPUs (AMD EPYC).", "RPBE single point of a molecule in VASP, after a rough start in RPBE (1 atoms): 32 s on 8 vCPUs (Intel Xeon).", "HSE06-D3(BJ) single point of a molecule in VASP, after a rough start in RPBE (1 atoms): 55 s on 8 vCPUs (AMD EPYC).", "rev-vdW-DF2 single point in VASP, after a rough start in RPBE, 6 runs (100 to 101 atoms): 276 to 647 s each on 16 vCPUs (AMD EPYC, Intel Xeon).", "RPBE single point in VASP, after a rough start in RPBE, 6 runs (100 to 101 atoms): 135 to 559 s each on 16 vCPUs (AMD EPYC, Intel Xeon).", "HSE06-D3(BJ) single point in VASP, after a rough start in RPBE, 6 runs (100 to 101 atoms): 375 to 927 s each on 32 vCPUs (AMD EPYC, Intel Xeon).", "r²SCAN+rVV10 force constants by finite differences in VASP, 5 runs (100 to 101 atoms): 874 to 4,735 s each on 32 vCPUs (AMD EPYC, Intel Xeon).", "r²SCAN+rVV10 force constants by finite differences in VASP (1 atoms): 307 s on 8 vCPUs (AMD EPYC).", "search for open lines to the bond with the learned potential PET-MAD and D3(BJ) (101 atoms): 848 s on 16 vCPUs (AMD EPYC).", "r²SCAN+rVV10 search for a direct attack in VASP, with the learned potential PET-MAD choosing the steps, 3 runs (101 atoms): 2,556 to 3,736 s each on 32 vCPUs (AMD EPYC, Intel Xeon).", "search for an intact product with the learned potential PET-MAD and D3(BJ) (101 atoms): 1,104 s on 16 vCPUs (AMD EPYC)."]}